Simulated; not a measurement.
{"formula": "NaI", "space_group": "Fm-3m", "property": "Seebeck coefficient against doping and temperature", "of": {"carriers": "holes"}, "method": {"name": "Boltzmann equation at a constant relaxation time, on r²SCAN's bands with spin–orbit coupling and without rVV10", "program": "The DFT code and BoltzTraP2 26.3.1", "known_error": "In our only tests with gaps over 1 eV in r²SCAN, on three oxides and TiCoSb, whose gaps reach 2.2 eV, it fell short of all 14 measured coefficients, typically by a third."}, "notes": ["BoltzTraP2 interpolated the bands from 60 k-points that symmetry leaves distinct, and misses further points near the edges by about 1 meV.", "Each mass is that of one parabolic band with as many holes and the same conductivity or Seebeck coefficient.", "While one sign of carrier conducts, the coefficient depends on how the relaxation time changes with energy, and not on its length. The second set of values has scattering in proportion to the density of states, which in doped crystals missed measurements by more, nearly always falling short, and sometimes had the wrong sign.", "Doping only moves the Fermi level in the static crystal's bands, which is crude at 10²¹ per cm³. Phonon drag and polarons are left out, and whether the crystal can be so doped or so heated isn't calculated.", "The remaining notes are on the crystal's structure and ground state.", "The gap of a halide in r²SCAN+rVV10 is typically 25 to 35% too narrow, by our tests.", "With spin–orbit coupling a gap in r²SCAN+rVV10 is usually too narrow, so it needn't be nearer the real one than the gap without."], "caution": "Some of these results are doubtful; see the notes after them.", "values": {"net_doping_per_cm3": [1e+18, 1e+19, 1e+20, 1e+21], "seebeck_coefficient_microvolt_per_K": {"300 K": [610, 412, 221, 77], "600 K": [707, 509, 314, 142], "900 K": [767, 569, 372, 188]}, "seebeck_coefficient_with_scattering_by_density_of_states_microvolt_per_K": {"300 K": [555, 358, 172, 42], "600 K": [646, 448, 254, 86], "900 K": [701, 502, 306, 126]}, "conductivity_over_relaxation_time_1e18_per_ohm_m_s": {"300 K": [0.018, 0.17, 1.7, 16], "600 K": [0.016, 0.16, 1.6, 15], "900 K": [0.015, 0.15, 1.5, 14]}, "fermi_level_below_the_valence_band_top_eV": {"300 K": [-0.12, -0.06, 0.01, 0.13], "600 K": [-0.29, -0.17, -0.05, 0.11], "900 K": [-0.5, -0.32, -0.13, 0.08]}, "conductivity_mass_in_electron_masses": {"300 K": [1.6, 1.6, 1.6, 1.8], "600 K": [1.7, 1.7, 1.7, 1.9], "900 K": [1.9, 1.9, 1.9, 2.0]}, "seebeck_mass_in_electron_masses": {"300 K": [2.5, 2.5, 2.5, 2.7], "600 K": [2.6, 2.6, 2.6, 2.8], "900 K": [2.8, 2.8, 2.8, 2.9]}, "highest_power_factor_over_relaxation_time_1e10_W_per_m_K2_s": {"300 K": 10, "600 K": 30, "900 K": 50}, "doping_at_that_power_factor_per_cm3": {"300 K": 4e+20, "600 K": 1e+21, "900 K": 1e+21}, "seebeck_coefficient_at_that_power_factor_microvolt_per_K": {"300 K": 129, "600 K": 142, "900 K": 188}, "gap_of_these_bands_eV": 4.21}, "structure": {"cell": {"a": 6.396}, "sites": [["Na", "4a", 0, 0, 0], ["I", "4b", 0.5, 0.5, 0.5]], "relaxed_in": "r²SCAN+rVV10", "starting_structure": "a measured one from the Crystallography Open Database"}, "ground_state": {"method": "r²SCAN+rVV10", "program": "dft", "energy_above_hull_meV_per_atom": 0, "magnetic_order": "none"}, "notes_on_the_results": {"notes": ["The bands have a gap of 4.21 eV, against a gap of 4.54 eV without spin–orbit coupling.", "Within 0.3 eV of their top, the valence bands have maxima at Γ (one valley, shared by 2 bands).", "The highest power factor is sought among the dopings of 10¹⁷ to 10²¹ per cm³ that give the coefficient the carriers' own sign, and leave the Fermi level within 0.5 eV of the gap. At 600 and 900 K it is still rising at one of those limits."]}, "run_times": {"this_property": ["r²SCAN single point, 2 runs (2 atoms): 3 s (5×5×5 k-mesh) and 4 s (8×8×8 k-mesh) on 4 vCPUs (AMD EPYC).", "r²SCAN single point with band energies, 2 runs (2 atoms, 5×5×5 k-mesh): 3 s (bands at 47 k-points) and 4 s (bands at 2 k-points) on 4 vCPUs (AMD EPYC).", "r²SCAN+SOC single point with band energies, 3 runs (2 atoms, 5×5×5 k-mesh): from 5 s (bands at 10 k-points) to 7 s (bands at 49 k-points) on 4 vCPUs (AMD EPYC), summing to 18 s.", "BoltzTraP2, band interpolation and Boltzmann transport (2 atoms, 4 bands, 60 irreducible k-points): 6 s on 4 vCPUs (AMD EPYC).", "BoltzTraP2, band interpolation and search for valleys (2 atoms, 4 bands, 60 irreducible k-points): 3 s on 4 vCPUs (AMD EPYC).", "Together these used 2.7 vCPU-minutes."]}}